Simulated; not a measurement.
{"formula": "Sc2Se3", "space_group": "Immm", "property": "effective masses", "method": {"name": "r²SCAN without spin–orbit coupling or phonons, as the bare bands' conductivity masses, averaged over each edge's carriers at 300 K", "program": "The DFT code and BoltzTraP2 26.3.1", "known_error": "In our tests against HSE06 with spin–orbit coupling, r²SCAN's mean masses were 8% off for the electrons of 12 semiconductors and 13% off for the holes of nine, which were mostly too light."}, "notes": ["A carrier's mass is the harmonic mean over directions.", "The distance to the next band is the least at one k-point, among the states within 0.1 eV of the edge.", "Coordinates of k are in the reciprocal axes of the conventional cell."], "caution": "The crystal's structure or ground state is in some doubt; see the notes after the results.", "structure": {"cell": {"a": 3.825, "b": 5.39, "c": 11.889}, "sites": [["Sc", "4i", 0, 0, 0.161], ["Se", "2b", 0, 0.5, 0.5], ["Se", "4j", 0.5, 0, 0.3193]], "relaxed_in": "r²SCAN", "starting_structure": "a calculated one from the Materials Project"}, "values": {"electron_mass_mₑ": 0.49, "electron_masses_by_direction_mₑ": {"along a": 0.26, "along c": 0.59, "along b": 1.7}, "electron_density_of_states_mass_mₑ": 0.61, "effective_density_of_conduction_states_at_300_K_per_cm3": 1.2e+19, "conduction_bottom_at": "zone-boundary point k = (0, 0, 1)", "distance_to_the_next_conduction_band_eV": 0.85, "hole_mass_mₑ": 0.35, "hole_masses_by_direction_mₑ": {"along a": 0.19, "along b": 0.55, "along c": 0.67}, "hole_density_of_states_mass_mₑ": 0.39, "effective_density_of_valence_states_at_300_K_per_cm3": 6.2e+18, "valence_top_at": "Γ", "distance_to_the_next_valence_band_eV": 0.09}, "ground_state": {"method": "r²SCAN", "program": "dft", "energy_above_hull_meV_per_atom": 27, "magnetic_order": "none"}, "notes_on_the_results": {"notes": ["The remaining notes are on the crystal's structure and ground state.", "The crystal lies 27 meV per atom above another structure of this formula, one from the Materials Project in space group Fddd.", "At its size, the gap in r²SCAN is typically 20 to 40% too narrow, by our tests, and can be under half the real one."]}, "run_times": {"this_property": ["r²SCAN single point with band energies, 6 runs (5 atoms, 200 k-points): from 9 s (bands at 93 k-points) to 18 s (bands at 252 k-points) on 4 vCPUs (AMD EPYC), summing to 82 s.", "BoltzTraP2, band interpolation and Boltzmann transport (5 atoms, 5 bands, 618 irreducible k-points): 34 s on 4 vCPUs (AMD EPYC).", "Together these used 7.7 vCPU-minutes."]}}